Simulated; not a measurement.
{"formula": "Tl4Mo5O17", "space_group": "P-1", "property": "electric field gradients and quadrupole couplings", "method": {"name": "r²SCAN", "program": "dft", "known_error": "In our tests on 74 crystals, 83 quadrupole couplings of various elements lay typically 10% from the measured ones, and within 25% four times in five, though small ones can be far off."}, "notes": ["The gradients are for atoms at rest. Vzz is the tensor's principal value of largest size. A coupling is the size of eQVzz/h, for the isotope's tabulated quadrupole moment Q (Stone, IAEA, INDC(NDS)-0833, 2021). A site's number counts its element's sites in the structure's order.", "Spin–orbit coupling is left out, which can move the gradients at and beside Tl. In our tests it moved some heavy elements' by next to nothing, and Bi's in Bi₂Se₃ by over half.", "We haven't compared a gradient at Tl1, Tl2, Tl3 and Tl4 with measurement, so the known error doesn't cover it.", "The remaining notes are on the crystal's structure and ground state.", "The gap in r²SCAN is typically 20 to 30% too narrow, by our tests."], "caution": "Some of these results are doubtful; see the notes after them.", "structure": {"cell": {"a": 7.713, "b": 10.755, "c": 10.951, "alpha": 74.13, "beta": 80.43, "gamma": 80.17}, "sites": [["Tl", "2i", 0.0755, 0.2651, 0.2883], ["Tl", "2i", 0.1284, 0.1788, 0.9776], ["Tl", "2i", 0.2468, 0.4295, 0.5906], ["Tl", "2i", 0.3964, 0.8967, 0.3106], ["Mo", "2i", 0.102, 0.0661, 0.6782], ["Mo", "2i", 0.2953, 0.5711, 0.2247], ["Mo", "2i", 0.3112, 0.5186, 0.9258], ["Mo", "2i", 0.3688, 0.8159, 0.9751], ["Mo", "2i", 0.4217, 0.7603, 0.6809], ["O", "2i", 0.0261, 0.139, 0.5324], ["O", "2i", 0.0861, 0.9876, 0.2212], ["O", "2i", 0.1227, 0.5013, 0.3298], ["O", "2i", 0.1833, 0.1863, 0.7261], ["O", "2i", 0.1962, 0.7244, 0.1214], ["O", "2i", 0.1962, 0.4807, 0.0803], ["O", "2i", 0.2095, 0.4523, 0.8356], ["O", "2i", 0.2064, 0.9454, 0.9267], ["O", "2i", 0.2443, 0.6972, 0.8699], ["O", "2i", 0.2814, 0.9286, 0.6583], ["O", "2i", 0.2909, 0.6948, 0.6078], ["O", "2i", 0.3949, 0.2081, 0.4285], ["O", "2i", 0.4022, 0.6326, 0.3175], ["O", "2i", 0.4813, 0.1808, 0.1728], ["O", "2i", 0.4731, 0.4156, 0.2241], ["O", "2i", 0.4776, 0.6079, 0.0425], ["O", "2i", 0.4882, 0.8636, 0.0706]], "relaxed_in": "r²SCAN", "starting_structure": "a measured one from the Crystallography Open Database"}, "values": {"sites": {"Tl1": {"Vzz_1e21_V_per_m2": -7.16, "asymmetry": 0.41}, "Tl2": {"Vzz_1e21_V_per_m2": 5.04, "asymmetry": 0.96}, "Tl3": {"Vzz_1e21_V_per_m2": 5.39, "asymmetry": 0.84}, "Tl4": {"Vzz_1e21_V_per_m2": 6.21, "asymmetry": 0.95}, "Mo1": {"Vzz_1e21_V_per_m2": 4.9, "asymmetry": 0.34, "isotope": "95Mo", "quadrupole_coupling_size_MHz": 2.6, "highest_NQR_line_MHz": 0.765}, "Mo2": {"Vzz_1e21_V_per_m2": 7.99, "asymmetry": 0.93, "isotope": "95Mo", "quadrupole_coupling_size_MHz": 4.25, "highest_NQR_line_MHz": 1.14}, "Mo3": {"Vzz_1e21_V_per_m2": 9.47, "asymmetry": 0.62, "isotope": "95Mo", "quadrupole_coupling_size_MHz": 5.04, "highest_NQR_line_MHz": 1.42}, "Mo4": {"Vzz_1e21_V_per_m2": 9.98, "asymmetry": 0.34, "isotope": "95Mo", "quadrupole_coupling_size_MHz": 5.31, "highest_NQR_line_MHz": 1.56}, "Mo5": {"Vzz_1e21_V_per_m2": -7.58, "asymmetry": 0.74, "isotope": "95Mo", "quadrupole_coupling_size_MHz": 4.03, "highest_NQR_line_MHz": 1.11}, "O1": {"Vzz_1e21_V_per_m2": -2.47, "asymmetry": 0.71, "Vzz_axis": "at 84° to its shortest bond (to Mo)", "isotope": "17O", "quadrupole_coupling_size_MHz": 1.53, "highest_NQR_line_MHz": 0.425}, "O2": {"Vzz_1e21_V_per_m2": -2.71, "asymmetry": 0.55, "Vzz_axis": "at 83° to its shortest bond (to Mo)", "isotope": "17O", "quadrupole_coupling_size_MHz": 1.67, "highest_NQR_line_MHz": 0.477}, "O3": {"Vzz_1e21_V_per_m2": 3.09, "asymmetry": 0.59, "Vzz_axis": "at 78° to its shortest bond (to Mo)", "isotope": "17O", "quadrupole_coupling_size_MHz": 1.91, "highest_NQR_line_MHz": 0.542}, "O4": {"Vzz_1e21_V_per_m2": 1.93, "asymmetry": 0.74, "Vzz_axis": "at 24° to its shortest bond (to Mo)", "isotope": "17O", "quadrupole_coupling_size_MHz": 1.19, "highest_NQR_line_MHz": 0.329}, "O5": {"Vzz_1e21_V_per_m2": -3.7, "asymmetry": 0.66, "Vzz_axis": "at 88° to its shortest bond (to Mo)", "isotope": "17O", "quadrupole_coupling_size_MHz": 2.29, "highest_NQR_line_MHz": 0.641}, "O6": {"Vzz_1e21_V_per_m2": 1.84, "asymmetry": 0.34, "Vzz_axis": "at 81° to its shortest bond (to Mo)", "isotope": "17O", "quadrupole_coupling_size_MHz": 1.14, "highest_NQR_line_MHz": 0.334}, "O7": {"Vzz_1e21_V_per_m2": 1.32, "asymmetry": 0.92, "Vzz_axis": "at 88° to its shortest bond (to Mo)", "isotope": "17O", "quadrupole_coupling_size_MHz": 0.815, "highest_NQR_line_MHz": 0.219}, "O8": {"Vzz_1e21_V_per_m2": 2.51, "asymmetry": 0.35, "Vzz_axis": "at 69° to its shortest bond (to Mo)", "isotope": "17O", "quadrupole_coupling_size_MHz": 1.55, "highest_NQR_line_MHz": 0.455}, "O9": {"Vzz_1e21_V_per_m2": 2.77, "asymmetry": 0.67, "Vzz_axis": "towards a neighbouring Mo", "isotope": "17O", "quadrupole_coupling_size_MHz": 1.71, "highest_NQR_line_MHz": 0.479}, "O10": {"Vzz_1e21_V_per_m2": 5.62, "asymmetry": 0.28, "Vzz_axis": "towards a neighbouring Mo", "isotope": "17O", "quadrupole_coupling_size_MHz": 3.48, "highest_NQR_line_MHz": 1.03}, "O11": {"Vzz_1e21_V_per_m2": 3.84, "asymmetry": 0.43, "Vzz_axis": "at 85° to its shortest bond (to Mo)", "isotope": "17O", "quadrupole_coupling_size_MHz": 2.37, "highest_NQR_line_MHz": 0.689}, "O12": {"Vzz_1e21_V_per_m2": 4.32, "asymmetry": 0.12, "Vzz_axis": "at 82° to its shortest bond (to Mo)", "isotope": "17O", "quadrupole_coupling_size_MHz": 2.68, "highest_NQR_line_MHz": 0.801}, "O13": {"Vzz_1e21_V_per_m2": 2.1, "asymmetry": 0.51, "Vzz_axis": "at 81° to its shortest bond (to Mo)", "isotope": "17O", "quadrupole_coupling_size_MHz": 1.3, "highest_NQR_line_MHz": 0.372}, "O14": {"Vzz_1e21_V_per_m2": -2.53, "asymmetry": 0.69, "Vzz_axis": "at 70° to its shortest bond (to Mo)", "isotope": "17O", "quadrupole_coupling_size_MHz": 1.57, "highest_NQR_line_MHz": 0.437}, "O15": {"Vzz_1e21_V_per_m2": 6.31, "asymmetry": 0.82, "Vzz_axis": "at 14° to its shortest bond (to Mo)", "isotope": "17O", "quadrupole_coupling_size_MHz": 3.91, "highest_NQR_line_MHz": 1.06}, "O16": {"Vzz_1e21_V_per_m2": 4.49, "asymmetry": 0.35, "Vzz_axis": "towards a neighbouring Mo", "isotope": "17O", "quadrupole_coupling_size_MHz": 2.78, "highest_NQR_line_MHz": 0.816}, "O17": {"Vzz_1e21_V_per_m2": 2.12, "asymmetry": 0.26, "Vzz_axis": "at 86° to its shortest bond (to Mo)", "isotope": "17O", "quadrupole_coupling_size_MHz": 1.31, "highest_NQR_line_MHz": 0.388}}}, "ground_state": {"method": "r²SCAN", "program": "dft", "energy_above_hull_meV_per_atom": 1, "magnetic_order": "none"}, "notes_on_the_results": {"notes": ["By Löwdin's projections, O10's p orbital along the axis of Vzz holds 1.53 electrons, and the two across it 1.69 each on average; O15's p orbital along the axis of Vzz holds 1.55 electrons, and the two across it 1.71 each on average; O16's p orbital along the axis of Vzz holds 1.58 electrons, and the two across it 1.71 each on average. These counts move charge from anions to cations, so they compare only between sites with like neighbours, and to about 0.03 electron. In our tests an imbalance of under 0.2 electron followed the gradient poorly.", "Where the asymmetry is near 1, Vzz's sign and axis say little."]}, "run_times": {"this_property": ["r²SCAN single point with electric field gradients (52 atoms, 45 k-points): 44 s on 16 vCPUs (AMD EPYC).", "r²SCAN single point (52 atoms, 45 k-points): 68 s on 16 vCPUs (AMD EPYC).", "Together these used 30 vCPU-minutes."]}}